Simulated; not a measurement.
{"formula": "Rb2H7P3O9", "space_group": "P-1", "property": "Seebeck coefficient against doping and temperature", "of": {"carriers": "electrons"}, "method": {"name": "Boltzmann equation at a constant relaxation time, on r²SCAN's bands with spin–orbit coupling", "program": "The DFT code and BoltzTraP2 26.3.1", "known_error": "In our only tests with gaps over 1 eV in r²SCAN, on three oxides and TiCoSb, whose gaps reach 2.2 eV, it fell short of all 14 measured coefficients, typically by a third. Our checks add no k-points between the lines that a note describes, so a value can occasionally be off by several times what they show, above all where many bands cross near an edge, as in a supercell."}, "notes": ["Each mass is that of one parabolic band with as many electrons and the same conductivity or Seebeck coefficient.", "The values without an axis are for grains of all orientations side by side. In so low a symmetry the axes are the conductivity's principal ones, which are found anew at each doping and temperature.", "While one sign of carrier conducts, the coefficient depends on how the relaxation time changes with energy, and not on its length. The second set of values has scattering in proportion to the density of states, which in doped crystals missed measurements by more, nearly always falling short, and sometimes had the wrong sign.", "The highest power factor is sought among the dopings of 10¹⁷ to 10²¹ per cm³ that give the coefficient the carriers' own sign, and leave the Fermi level within 0.5 eV of the gap.", "Doping only moves the Fermi level in the static crystal's bands, which is crude at 10²¹ per cm³. Phonon drag and polarons are left out, and whether the crystal can be so doped or so heated isn't calculated.", "The remaining notes are on the crystal's structure and ground state.", "The gap in r²SCAN is typically 20 to 30% too narrow, by our tests."], "values": {"net_doping_per_cm3": [1e+18, 1e+19, 1e+20, 1e+21], "seebeck_coefficient_microvolt_per_K": {"300 K": [-591, -394, -206, -54], "600 K": [-671, -472, -276, -85], "900 K": [-707, -509, -311, -114]}, "seebeck_coefficient_with_scattering_by_density_of_states_microvolt_per_K": {"300 K": [-527, -330, -143, -27], "600 K": [-617, -419, -224, -53], "900 K": [-666, -468, -271, -83]}, "seebeck_coefficient_by_axis_microvolt_per_K": {"best conducting": {"300 K": [-589, -392, -205, -56], "600 K": [-671, -473, -277, -85], "900 K": [-706, -508, -310, -111]}, "second": {"300 K": [-602, -404, -216, -57], "600 K": [-676, -478, -281, -86], "900 K": [-708, -509, -311, -112]}, "third": {"300 K": [-576, -379, -188, -35], "600 K": [-656, -458, -261, -81], "900 K": [-707, -509, -312, -132]}}, "conductivity_over_relaxation_time_1e18_per_ohm_m_s": {"300 K": [0.013, 0.13, 1.2, 8.4], "600 K": [0.0092, 0.091, 0.88, 6.4], "900 K": [0.0067, 0.067, 0.65, 5.0]}, "conductivity_over_relaxation_time_by_axis_1e18_per_ohm_m_s": {"best conducting": {"300 K": [0.019, 0.19, 1.8, 13], "600 K": [0.014, 0.14, 1.3, 9.8], "900 K": [0.01, 0.1, 0.97, 7.5]}, "second": {"300 K": [0.013, 0.13, 1.2, 9.1], "600 K": [0.0097, 0.097, 0.94, 7.0], "900 K": [0.0072, 0.072, 0.7, 5.4]}, "third": {"300 K": [0.0065, 0.064, 0.59, 3.0], "600 K": [0.0041, 0.041, 0.38, 2.4], "900 K": [0.0029, 0.029, 0.28, 2.0]}}, "fermi_level_above_the_conduction_band_bottom_eV": {"300 K": [-0.11, -0.05, 0.02, 0.13], "600 K": [-0.29, -0.17, -0.05, 0.11], "900 K": [-0.49, -0.31, -0.13, 0.08]}, "conductivity_mass_in_electron_masses": {"300 K": [2.2, 2.2, 2.3, 3.4], "600 K": [3.1, 3.1, 3.2, 4.4], "900 K": [4.2, 4.2, 4.3, 5.7]}, "seebeck_mass_in_electron_masses": {"300 K": [2.1, 2.1, 2.2, 1.8], "600 K": [2.0, 2.0, 1.9, 1.5], "900 K": [1.7, 1.7, 1.7, 1.4]}, "highest_power_factor_over_relaxation_time_1e10_W_per_m_K2_s": {"300 K": 5.6, "600 K": 8.3, "900 K": 8.8}, "doping_at_that_power_factor_per_cm3": {"300 K": 2e+20, "600 K": 3e+20, "900 K": 4e+20}, "seebeck_coefficient_at_that_power_factor_microvolt_per_K": {"300 K": -149, "600 K": -183, "900 K": -192}, "gap_of_these_bands_eV": 7.05}, "structure": {"cell": {"a": 7.783, "b": 8.731, "c": 9.32, "alpha": 79.57, "beta": 67.25, "gamma": 88.53}, "sites": [["Rb", "2i", 0.0921, 0.0772, 0.1504], ["Rb", "2i", 0.1951, 0.5935, 0.0966], ["H", "2i", 0.148, 0.5952, 0.5001], ["H", "2i", 0.2466, 0.9119, 0.4248], ["H", "2i", 0.1978, 0.2552, 0.6353], ["H", "2i", 0.347, 0.2856, 0.2635], ["H", "2i", 0.4264, 0.5065, 0.664], ["H", "2i", 0.4296, 0.9068, 0.622], ["H", "2i", 0.4568, 0.8265, 0.2208], ["P", "2i", 0.0306, 0.7217, 0.512], ["P", "2i", 0.3525, 0.359, 0.7527], ["P", "2i", 0.4448, 0.8955, 0.7684], ["O", "2i", 0.0044, 0.2414, 0.6389], ["O", "2i", 0.1347, 0.3172, 0.3333], ["O", "2i", 0.1472, 0.8595, 0.5268], ["O", "2i", 0.1799, 0.3721, 0.893], ["O", "2i", 0.2577, 0.9048, 0.8961], ["O", "2i", 0.3289, 0.2612, 0.6363], ["O", "2i", 0.4027, 0.9849, 0.2536], ["O", "2i", 0.4831, 0.2738, 0.1993], ["O", "2i", 0.4823, 0.7126, 0.206]], "relaxed_in": "r²SCAN", "starting_structure": "a measured one from the Crystallography Open Database"}, "ground_state": {"method": "r²SCAN", "program": "dft", "energy_above_hull_meV_per_atom": 19, "magnetic_order": "none"}, "notes_on_the_results": {"notes": ["The bands have a gap of 7.05 eV, against a gap of 7.05 eV without spin–orbit coupling.", "Within 0.3 eV of their bottom, the conduction bands have minima at Γ (one valley), at a point near k = (0.18, 0.06, 0.52) (2 valleys, 0.26 eV higher) and at the zone-boundary point k = (0.5, −0.5, 0) (one valley, 0.28 eV higher). Here k is in the reciprocal axes of the conventional cell. Valleys with a barrier of under 15 meV between them count as one. Where two bands cross, the interpolation can make the crossing look like a valley.", "The sums count the calculated bands' states within 1.2 eV of the band edges, with BoltzTraP2's limit on the Fermi function's argument (fd._FD_XMAX) set to 60. For the second set, our script finds the mean squared velocity at each energy in bins of 0.005 meV, on up to eight randomly shifted k-meshes.", "BoltzTraP2 interpolated the bands from 386 k-points that symmetry leaves distinct, and misses further points near the edges by about 1 meV. The crystal's lattice planes lie up to 8.6 Å apart, so each k-point near a band edge was put on a line of 16 across the zone, at right angles to those planes. As a check, the sums were repeated with lines of half as many, and with a Fourier series that is smoother from one line to the next, each time with other random shifts. That changes the given tables of Seebeck coefficients and conductivities by 1% or less, with a coefficient's size taken as at least 86 μV/K and at most 500."]}, "run_times": {"this_property": ["r²SCAN+SOC single point with band energies, 2 runs (42 atoms, 18 k-points): 74 s (bands at 70 k-points) and 79 s (bands at 42 k-points) on 16 vCPUs (Intel Xeon).", "r²SCAN+SOC single point with band energies, 2 runs (42 atoms, 18 k-points, bands at 156 k-points): 2.6 to 14 min each on 16 vCPUs (Intel Xeon).", "BoltzTraP2, band interpolation and Boltzmann transport, 3 runs (42 atoms, 28 bands): from 25 s (194 irreducible k-points) to 28 s (386 irreducible k-points) on 4 vCPUs (AMD EPYC), summing to 81 s.", "BoltzTraP2, band interpolation and search for valleys (42 atoms, 28 bands, 80 irreducible k-points): 2 s on 4 vCPUs (AMD EPYC).", "Together these used 5.1 vCPU-hours."]}}